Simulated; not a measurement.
{"formula": "Tl2Co3F8", "space_group": "C2/m", "property": "magnetic ground state among collinear orders", "method": {"name": "r²SCAN+U+rVV10 (U = 2.3 eV on Co)", "program": "dft", "known_error": "On oxides and halides with a U in our tests, it told rightly whether a magnet has a net moment or is an antiferromagnet in 158 of 184, missed measured ordered moments by 0.3 μB on average, and gave an order to 10 of 11 that really have none. Its competing phases and elements may have used any of our builds. Put on one zero, their energies agreed within 0.13 meV per atom in nine of ten, but about one magnetic run in fifty ended in another state."}, "notes": ["The moments are spins alone, and a site's is that within a sphere whose radius is about 0.4 of its atom's shortest bond.", "A label such as Co1 counts that element's sites, in the structure's order.", "The values with spin–orbit coupling rest on a further run, with no atom moved and the spins started along c. All the others leave it out.", "In our tests on five chlorides and bromides, the gap in r²SCAN with a U was up to 1.5 eV too narrow. We have tested no fluoride, whose gap may be several eV too narrow.", "With spin–orbit coupling a gap in r²SCAN+U+rVV10 is usually too narrow, so it needn't be nearer the real one than the gap without."], "caution": "Some of these results are doubtful; see the notes after them.", "structure": {"cell": {"a": 13.104, "b": 6.248, "c": 5.404, "beta": 108.46}, "sites": [["Tl", "4i", 0.2851, 0, 0.8302], ["Co", "2a", 0, 0, 0], ["Co", "4h", 0, 0.2548, 0.5], ["F", "4i", 0.0833, 0, 0.4005], ["F", "4i", 0.4057, 0, 0.5446], ["F", "8j", 0.0831, 0.2294, 0.884]], "relaxed_in": "r²SCAN+U+rVV10 (U = 2.3 eV on Co)", "starting_structure": "a calculated one from the Alexandria database"}, "values": {"magnetic_order": "ferromagnetic", "kind_of_order_is_decided_in_this_method": false, "net_moment_μB_per_formula_unit": 9.0, "magnetisation_T": 0.5, "site_moments_μB": {"Co1": 2.63, "Co2": 2.63, "F1": 0.08, "F2": 0.06, "F3": 0.06}, "with_spin_orbit": {"sizes_of_spin_moments_μB": {"Co": 2.63}, "net_spin_moment_μB_per_formula_unit": 9.0}, "without_it_on_the_same_k_points": {"sizes_of_spin_moments_μB": {"Co": 2.63}, "net_spin_moment_μB_per_formula_unit": 9.0}, "list_of_orders": [{"order": "spins opposed in none of the Co2–Co2 pairs at 3.06 Å, none of the Co1–Co2 pairs at 3.14 Å, all at 6.43 Å and all of the Co2–Co2 pairs at 6.55 Å", "energy_meV_per_magnetic_atom": -0.1}, {"order": "parallel spins", "energy_meV_per_magnetic_atom": 0}, {"order": "spins opposed in none of the Co2–Co2 pairs at 3.06 Å, half of the Co1–Co2 pairs at 3.14 Å, half at 6.43 Å and none of the Co2–Co2 pairs at 6.55 Å", "energy_meV_per_magnetic_atom": 0.7}, {"order": "spins opposed in all of the Co2–Co2 pairs at 3.06 Å, none of the Co1–Co2 pairs at 3.14 Å, half at 6.43 Å and half of the Co2–Co2 pairs at 6.55 Å", "energy_meV_per_magnetic_atom": 1.2}]}, "ground_state": {"method": "r²SCAN+U+rVV10", "program": "dft", "energy_above_hull_meV_per_atom": 62}, "notes_on_the_results": {"notes": ["By their coarse meshes of k-points, the list's energies can be several meV off.", "The magnetic order is undecided, since the lowest states are too close to rank with confidence. One of them has opposed spins and no net moment, and the values are for another.", "No state is clearly lower than this one, of those found from 16 collinear starts. The list's distances and energies, per Co, are from rougher runs with fewer k-points, on the structure relaxed from parallel spins. With the full k-points, and relaxed only where that promised a gain, the best other state lies 0.1 meV per Co lower. That is so slight that parallel spins are shown by convention. The gap depends on the order: in r²SCAN+U+rVV10 and on the same k-points, another state, with opposed spins and no net moment, has a gap that is 0.15 eV wider. In the rougher runs, an opposed order at +2.5 meV per Co has a gap in r²SCAN+U+rVV10 that is 0.25 eV wider than parallel spins'. The list leaves out further states, from +0.8 up.", "The electrons with a U may settle in several states, and this is the lowest that a search found in this cell."]}}